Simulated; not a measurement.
{"formula": "Ag2CdSnTe3S", "space_group": "Cm", "property": "second-order optical susceptibility", "method": {"name": "r²SCAN perturbation theory to third order, for the electrons at low frequency with the ions held, on the structure from r²SCAN+rVV10", "program": "The DFT code, with our own scripts for the figures over directions", "known_error": "The error of these figures isn't known, since our tests against measurement counted no such run."}, "notes": ["The response has local fields but no excitons, and keeps r²SCAN's own gap, which is about 0.3 eV on its k-mesh, though a mesh can miss the band edges.", "If spin–orbit coupling, which this response leaves out, makes the real gap narrower than r²SCAN's is without it, the electrons' response is probably larger, and if it closes or inverts the gap these values don't hold.", "Where a cation has a lone pair, as Pb, Bi and Sn can, r²SCAN can greatly overstate the polar distortion, as it did in PbTiO₃ and Sn₂P₂S₆.", "The remaining notes are on the crystal's structure and ground state.", "The ground state's two gaps alone don't show whether spin–orbit coupling has inverted the bands.", "r²SCAN+rVV10 puts Cu's and Ag's filled d levels too high, so such a compound's gap is typically 0.6 to 1.1 eV too narrow, and can close."], "caution": "Some of these results are doubtful; see the notes after them.", "values": {"powder_d_pm_per_V": null, "largest_d_with_pump_and_harmonic_polarised_alike_pm_per_V": null}, "structure": {"cell": {"a": 8.717, "b": 8.92, "c": 7.634, "beta": 124.19}, "sites": [["Ag", "4b", 0, 0.2223, 0], ["Cd", "2a", 0.4851, 0, 0.4593], ["Sn", "2a", 0.0106, 0, 0.4704], ["Te", "2a", 0.6248, 0, 0.2001], ["Te", "4b", 0.1201, 0.2478, 0.7316], ["S", "2a", 0.1262, 0, 0.2415]], "relaxed_in": "r²SCAN+rVV10", "starting_structure": "a calculated one from the Open Quantum Materials Database"}, "ground_state": {"method": "r²SCAN+rVV10", "program": "dft", "energy_above_hull_meV_per_atom": 53, "magnetic_order": "none"}, "notes_on_the_results": {"notes": ["This run failed a check, so its figures are only in these notes, as calculated, and aren't given as values. In r²SCAN+rVV10 the gap is only 0.24 eV, under our limit of 0.3 eV, below which a response of third order may be far off. In r²SCAN+rVV10 the least direct gap is only 0.26 eV, under our limit of 0.7 eV, below which a response of third order depends strongly on the gap, and may not be converged.", "d = χ⁽²⁾/2 in pm/V, with x along a, y along b and z normal to both: d₁₁ = −730, d₁₃ = −517, d₃₁ = −262, d₁₂ = −224, d₃₂ = +215, d₃₃ = −189, and symmetry gives the rest.", "Kurtz and Perry's root mean square over orientations, as for a powder, is 600 pm/V. With the pump and its harmonic polarised alike, d reaches 1166 pm/V, at θ = 51° from z and φ = 0° from x.", "The electrons' refractive index at low frequency is 3.160 for light polarised at θ = 73° from z and φ = 180° from x; 3.215 along b; 3.290 at θ = 17° from z and φ = 0° from x (x lies along a, and z is normal to a and b). Miller's ratio, the powder's d over the cube of the mean susceptibility of 9.38, is 0.726 pm/V. The run bounds its own numerical error at 0.68 pm/V in an entry of d."]}, "run_times": {"this_property": ["r²SCAN DFPT Raman tensors and χ⁽²⁾ with their ground state (8 atoms, 48 k-points, 567-point k-mesh for the density and further k-points of its own for the field's response): 60 min on 16 vCPUs (AMD EPYC)."]}}